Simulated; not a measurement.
{"formula": "C9H11ClCu2O10", "space_group": "Cmcm", "property": "magnetic ground state among collinear orders", "method": {"name": "r²SCAN+rVV10", "program": "dft", "known_error": "On insulators without a U in our tests, it told rightly whether a magnet has a net moment or is an antiferromagnet in 124 of 135, missed measured ordered moments by 0.4 μB on average, and gave an order to 9 of 22 that really have none. Its competing phases and elements may have used any of our builds. Put on one zero, their energies agreed within 0.13 meV per atom in nine of ten, but about one magnetic run in fifty ended in another state."}, "notes": ["The moments are spins alone, and a site's is that within a sphere whose radius is about 0.4 of its atom's shortest bond.", "A label such as O1 counts that element's sites, in the structure's order.", "r²SCAN binds monovalent Cu in oxides too weakly against divalent Cu and the metal, by about 0.1 eV for each Cu atom in our test against measurement. So it makes Cu₂O unstable against CuO and Cu, though the real one is stable. r²SCAN binds monovalent Cu in halides too weakly against divalent Cu and the metal, by 0.3 to 0.5 eV for each Cu atom in our tests against measurement. So it makes the real CuCl, CuBr and CuI unstable, and halides with less Cu too stable.", "Without a U, the gap in r²SCAN+rVV10 of a compound with moments on an open d shell can be several times too narrow."], "caution": "Some of these results are doubtful; see the notes after them.", "structure": {"cell": {"a": 14.148, "b": 14.689, "c": 7.181}, "sites": [["Cu", "8g", 0.1532, 0.1103, 0.25], ["H", "4c", 0, 0.6213, 0.25], ["H", "8g", 0.1507, 0.367, 0.25], ["H", "16h", 0.0959, 0.0957, 0.578], ["H", "16h", 0.2021, 0.0743, 0.5836], ["C", "4c", 0, 0.2562, 0.25], ["C", "4c", 0, 0.3582, 0.25], ["C", "4c", 0, 0.5476, 0.25], ["C", "8g", 0.0853, 0.4054, 0.25], ["C", "8g", 0.0853, 0.5003, 0.25], ["C", "8g", 0.1741, 0.5542, 0.25], ["O", "8g", 0.08, 0.2191, 0.25], ["O", "8g", 0.1741, 0.6377, 0.25], ["O", "8g", 0.2544, 0.5083, 0.25], ["O", "16h", 0.1561, 0.1144, 0.5229], ["Cl", "4c", 0, -0.0168, 0.25]], "relaxed_in": "r²SCAN+rVV10", "starting_structure": "a measured one from the Crystallography Open Database"}, "values": {"magnetic_order": "antiferromagnetic", "kind_of_order_is_decided_in_this_method": true, "net_moment_μB_per_formula_unit": 0.0, "site_moments_μB": {"Cu": [0.71, -0.71], "O1": [0.04, -0.04], "O3": [0.06, -0.06]}, "list_of_orders": [{"order": "spins opposed in all of the Cu–Cu pairs at 4.33 Å, half at 4.84 Å and half at 6.10 Å", "energy_meV_per_magnetic_atom": -2.6}, {"order": "the ground state's order (spins opposed in all of the Cu–Cu pairs at 4.33 Å, all at 4.84 Å and none at 6.10 Å)", "energy_meV_per_magnetic_atom": -2.5}, {"order": "spins opposed in all of the Cu–Cu pairs at 4.33 Å, all at 4.84 Å and all at 6.10 Å", "energy_meV_per_magnetic_atom": -2.5}, {"order": "spins opposed in all of the Cu–Cu pairs at 4.33 Å, none at 4.84 Å and all at 6.10 Å", "energy_meV_per_magnetic_atom": -1.9}, {"order": "parallel spins", "energy_meV_per_magnetic_atom": 0}]}, "ground_state": {"method": "r²SCAN+rVV10", "program": "dft", "energy_above_hull_meV_per_atom": 138}, "notes_on_the_results": {"notes": ["By their coarse meshes of k-points, the list's energies can be several meV off.", "The crystal's relaxation moved far from the starting structure.", "Spins are opposed in all of the Cu–Cu pairs at 4.33 Å and in all at 4.84 Å.", "This is the lowest state found from 12 collinear starts. The list's distances and energies, per Cu, are from rougher runs with fewer k-points, on the structure relaxed from parallel spins. With the two compared states relaxed and with the full k-points, this state lies 2.5 meV per Cu below parallel spins. The order that is lowest in the list has no final run to set against this one, so the pattern of the opposed spins is in doubt. The list leaves out further states, from −1.9 up."]}}